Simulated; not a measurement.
{"formula": "Ir5PdAl6", "space_group": "Cmmm", "property": "plasma frequency and Fermi velocity", "method": {"name": "r²SCAN", "program": "The DFT code and BoltzTraP2 26.3.1", "known_error": "In our tests on 28 metals, its plasma frequencies missed the measured ones by 13% in the median and were mostly too high, most of all in the magnets Fe and FeSn, at 1.7 and 2.6 times the measured."}, "notes": ["The sums over the Fermi surface are at 300 K, without spin–orbit coupling. The plasma frequency is Drude's, unscreened. All electrons are taken to have one mean free path λ, which isn't calculated. Correlations that make electrons heavier are left out."], "caution": "Some of these results are doubtful; see the notes after them.", "structure": {"cell": {"a": 4.272, "b": 12.819, "c": 5.94}, "sites": [["Ir", "2a", 0, 0, 0], ["Ir", "4i", 0, 0.3338, 0], ["Ir", "4j", 0, 0.3335, 0.5], ["Pd", "2d", 0, 0, 0.5], ["Al", "4l", 0, 0.5, 0.2512], ["Al", "8n", 0, 0.1675, 0.2513]], "relaxed_in": "r²SCAN", "starting_structure": "a calculated one from the Alexandria database"}, "values": {"plasma_frequency_eV": 3.34, "rms_fermi_velocity_1e5_m_per_s": 4.35, "resistivity_times_mean_free_path_1e-16_ohm_m2": 21.4, "lowest_plasma_frequency_eV": 2.83, "highest_plasma_frequency_eV": 3.82, "resistivity_times_mean_free_path_along_best_axis_1e-16_ohm_m2": 17.1, "resistivity_times_mean_free_path_along_worst_axis_1e-16_ohm_m2": 28.1}, "ground_state": {"method": "r²SCAN", "program": "dft", "energy_above_hull_meV_per_atom": 32, "magnetic_order": "none"}, "notes_on_the_results": {"notes": ["The plasma frequency is 3.82 eV along a, 3.31 along b and 2.83 along c, with a root mean square of 3.34. On their own k-mesh, these sums have 0.31 states per eV and atom at the Fermi level.", "The resistivity times λ is 17.1 × 10⁻¹⁶ Ω m² along a, 21.7 along b and 28.1 along c, with a harmonic mean of 21.4.", "A check of the slopes at some points suggests that the interpolation makes the plasma frequency about 4% too low."]}, "run_times": {"this_property": ["r²SCAN single point with band energies, 23 runs (12 atoms, 270 k-points): from 10 s (bands at 88 k-points) to 26 s (bands at 1,139 k-points) on 16 vCPUs (AMD EPYC), summing to 6.6 min.", "BoltzTraP2, band interpolation and Boltzmann transport, 4 runs (12 atoms, 7 bands): from 11 s (88 irreducible k-points) to 17 s (1,454 irreducible k-points) on 4 vCPUs, summing to 52 s.", "BoltzTraP2, band interpolation and Boltzmann transport, 2 runs (12 atoms, 7 bands): 70 s (3,702 irreducible k-points) and 11 min (10,256 irreducible k-points) on 32 vCPUs (AMD EPYC).", "Together these used 8.2 vCPU-hours."]}}